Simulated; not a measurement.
{"formula": "Cd4TeSe3", "space_group": "P-43m", "property": "core-level shift in X-ray photoemission", "of": {"line": "Te 3d", "reference": "NiTe₂, in space group 164"}, "method": {"name": "r²SCAN without spin–orbit coupling, with a core electron taken out of one atom in a supercell of 32 atoms, and the valence electrons relaxed (ΔSCF). Our own script subtracts the reference crystal's result", "program": "VASP 6.6.1, with our DFT code and pydefect 0.10.1 for a charged supercell's images", "known_error": "In our tests on 31 lines of mostly covalent crystals with a gap and no oxygen or halogen, it missed the measured shifts by 0.3 eV on average, usually too high, and by about 0.9 in diamond, AlN and ZnS, while in ionic oxides most shifts were about 1 eV too high."}, "notes": ["The hole leaves the supercell charged. The screening part includes a correction of +0.31 eV for its periodic images, with the electrons' permittivity of 6.9 that our DFT code gives in r²SCAN.", "Counted from the valence band's top, as the known error's measurements of such crystals are too, a shift tells as much of that top as of the atom's charge. Counted from the Fermi level, as most spectra are, the line would lie higher by up to that top's real distance from the conduction band. The top is r²SCAN's, whose error differs between kinds of state, so a small shift between two crystals with unlike tops may be the functional's.", "If the valence band's top is mainly of the p states of Te, spin–orbit coupling would raise it, and the shift with it, by tenths of an eV.", "A positive shift is a higher binding energy than the reference's. The initial-state part is from the level's depth in the ground state, and the screening part is positive where the hole is screened less well than in the reference. Satellites, vibrations and surfaces are left out.", "The level's depth is from the crystal's own cell, and the screening part from two runs of the supercell with the same settings, with the hole and without. There the hole's atom is a species of its own, and the others may have softer PAW files.", "The reference was calculated at its measured structure.", "The remaining notes are on the crystal's structure and ground state.", "Without spin–orbit coupling, a narrow gap in r²SCAN+rVV10 of a compound of Sb, Te, Hg or Tl can be too wide as well as too narrow.", "With spin–orbit coupling a gap in r²SCAN+rVV10 is usually too narrow, so it needn't be nearer the real one than the gap without."], "structure": {"cell": {"a": 6.206}, "sites": [["Cd", "4e", 0.2589, 0.2589, 0.2589], ["Te", "1a", 0, 0, 0], ["Se", "3c", 0, 0.5, 0.5]], "relaxed_in": "r²SCAN+rVV10", "starting_structure": "an ordered model of a disordered alloy, made by putting other elements into a structure from the Materials Project or the Crystallography Open Database and relaxing it with the learned potential PET-OMat"}, "values": {"binding_energy_from_the_valence_band_top_eV": 571.76, "binding_energy_shift_eV": -0.86, "initial_state_part_eV": -1.87, "screening_part_eV": 1.01, "counted_from": "the valence band's top", "reference_counted_from": "the Fermi level"}, "ground_state": {"method": "r²SCAN+rVV10", "program": "our DFT code", "energy_above_hull_meV_per_atom": 11, "magnetic_order": "none"}, "run_times": {"this_property": ["Our DFT code, r²SCAN DFPT permittivity and Born charges with their ground state (8 atoms, 128 k-points, 432-point k-mesh for the density and further k-points of its own for the field's response): 28 s on 16 vCPUs (AMD EPYC).", "pydefect, image-charge correction: 2 s on 4 vCPUs (Intel Xeon).", "Its runs, timed or not, include those on its reference."]}}